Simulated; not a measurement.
{"formula": "KTbP2O7·2H2O", "space_group": "P2_1/c", "property": "electric field gradients and quadrupole couplings", "method": {"name": "r²SCAN", "program": "our DFT code", "known_error": "In our tests on 74 crystals, 83 quadrupole couplings of various elements lay typically 10% from the measured ones, and within 25% four times in five, though small ones can be far off."}, "notes": ["The gradients are for atoms at rest. Vzz is the tensor's principal value of largest size. A coupling is the size of eQVzz/h, for the isotope's tabulated quadrupole moment Q (Stone, IAEA, INDC(NDS)-0833, 2021). A site's number counts its element's sites in the structure's order.", "Our tests had no ²H. Where water or a CH₃, NH₃ or NH₄ group turns, a measured coupling is an average, and can be far smaller.", "Any hyperfine field from the 4f moments of Tb is left out.", "The remaining notes are on the crystal's structure and ground state.", "Tb is calculated as trivalent, with its 4f electrons held in the core, so their moment and levels are left out. Its PAW file is pslibrary's, regenerated with an added f projector that was set by agreement with VASP.", "Tb's filled 4f level can really lie above the anions' bands, and narrow the gap greatly.", "The gap in r²SCAN is usually too narrow, unless a real 4f level lies inside it."], "values": {"sites": {"K": {"Vzz_1e21_V_per_m2": -2.82, "asymmetry": 0.27, "Vzz_axis": "at 36° to its shortest bond (to O)", "isotope": "39K", "quadrupole_coupling_size_MHz": 4.12, "highest_NQR_line_MHz": 2.08}, "Tb": {"Vzz_1e21_V_per_m2": null}, "H1": {"Vzz_1e21_V_per_m2": 3.67, "asymmetry": 0.15, "isotope": "2H", "quadrupole_coupling_size_MHz": 0.253, "highest_NQR_line_MHz": 0.199}, "H2": {"Vzz_1e21_V_per_m2": 3.31, "asymmetry": 0.15, "isotope": "2H", "quadrupole_coupling_size_MHz": 0.228, "highest_NQR_line_MHz": 0.18}, "H3": {"Vzz_1e21_V_per_m2": 3.51, "asymmetry": 0.13, "isotope": "2H", "quadrupole_coupling_size_MHz": 0.243, "highest_NQR_line_MHz": 0.19}, "H4": {"Vzz_1e21_V_per_m2": 4.11, "asymmetry": 0.12, "isotope": "2H", "quadrupole_coupling_size_MHz": 0.284, "highest_NQR_line_MHz": 0.221}, "P1": {"Vzz_1e21_V_per_m2": 5.96, "asymmetry": 0.04}, "P2": {"Vzz_1e21_V_per_m2": 6.15, "asymmetry": 0.02}, "O1": {"Vzz_1e21_V_per_m2": 8.45, "asymmetry": 0.31, "isotope": "17O", "quadrupole_coupling_size_MHz": 5.23, "highest_NQR_line_MHz": 1.54}, "O2": {"Vzz_1e21_V_per_m2": 8.35, "asymmetry": 0.16, "isotope": "17O", "quadrupole_coupling_size_MHz": 5.17, "highest_NQR_line_MHz": 1.54}, "O3": {"Vzz_1e21_V_per_m2": 8.53, "asymmetry": 0.29, "isotope": "17O", "quadrupole_coupling_size_MHz": 5.28, "highest_NQR_line_MHz": 1.56}, "O4": {"Vzz_1e21_V_per_m2": -14.0, "asymmetry": 0.77, "isotope": "17O", "quadrupole_coupling_size_MHz": 8.66, "highest_NQR_line_MHz": 2.38}, "O5": {"Vzz_1e21_V_per_m2": -14.6, "asymmetry": 0.75, "isotope": "17O", "quadrupole_coupling_size_MHz": 9.06, "highest_NQR_line_MHz": 2.5}, "O6": {"Vzz_1e21_V_per_m2": 11.7, "asymmetry": 0.71, "isotope": "17O", "quadrupole_coupling_size_MHz": 7.25, "highest_NQR_line_MHz": 2.01}, "O7": {"Vzz_1e21_V_per_m2": 8.48, "asymmetry": 0.21, "isotope": "17O", "quadrupole_coupling_size_MHz": 5.25, "highest_NQR_line_MHz": 1.56}, "O8": {"Vzz_1e21_V_per_m2": 8.02, "asymmetry": 0.15, "isotope": "17O", "quadrupole_coupling_size_MHz": 4.97, "highest_NQR_line_MHz": 1.48}, "O9": {"Vzz_1e21_V_per_m2": 8.51, "asymmetry": 0.29, "isotope": "17O", "quadrupole_coupling_size_MHz": 5.26, "highest_NQR_line_MHz": 1.55}}}, "structure": {"cell": {"a": 7.731, "b": 10.483, "c": 10.142, "beta": 92.96}, "sites": [["K", "4e", 0.2481, 0.2198, 0.3493], ["Tb", "4e", 0.2487, 0.6194, 0.1692], ["H", "4e", 0.0361, 0.1904, 0.0403], ["H", "4e", 0.2106, 0.494, 0.4547], ["H", "4e", 0.0769, 0.0764, 0.1314], ["H", "4e", 0.3443, -0.1082, 0.958], ["P", "4e", 0.1056, 0.605, 0.8335], ["P", "4e", 0.4671, 0.6519, 0.8755], ["O", "4e", -0.0052, 0.5122, 0.2131], ["O", "4e", 0.085, 0.7142, 0.7358], ["O", "4e", 0.0746, 0.6458, 0.9742], ["O", "4e", 0.1226, 0.124, 0.058], ["O", "4e", 0.2758, 0.5524, 0.4001], ["O", "4e", 0.3063, 0.5569, 0.8327], ["O", "4e", 0.3704, 0.0731, 0.6357], ["O", "4e", 0.4376, 0.694, 0.0159], ["O", "4e", 0.4576, 0.7375, 0.2796]], "relaxed_in": "r²SCAN", "starting_structure": "a calculated one from the Materials Project"}, "ground_state": {"method": "r²SCAN", "program": "our DFT code", "energy_above_hull_meV_per_atom": 22, "magnetic_order_without_4f_moments": "none"}, "notes_on_the_results": {"notes": ["In 10²¹ V/m², Vzz comes out as +7.63 (asymmetry 0.37) at Tb. That isn't given as a value, since the 4f electrons are frozen as a round shell, which leaves out their own gradient."]}, "run_times": {"this_property": ["Our DFT code, r²SCAN single point with electric field gradients (68 atoms, 54 k-points): 35 s on 16 vCPUs (AMD EPYC)."]}}